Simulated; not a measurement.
{"formula": "Y3RuO7", "space_group": "C222_1", "property": "dielectric response", "method": {"name": "r²SCAN finite displacements for the vibrations and the Born charges, by forces and Berry phases, and HSE06 perturbation theory for the electronic permittivity, at 0 K, in its magnetic order", "program": "dft", "known_error": "In our tests of this method on magnetic insulators in which HSE06 gave a value, most of them with a U, the electronic permittivity was typically 5% from the measured one (12 crystals, whose mean errors reached 10%), and the static one typically 7% (15, many measured at room temperature, whose mean errors reached 21%), but no tested crystal had a moment on a 4d or 5d metal."}, "notes": ["Perturbation theory here doesn't take r²SCAN with spin, so the electronic permittivity is HSE06's, on the same structure.", "The indices and the reflectance, at normal incidence, hold well below the gap and above the vibrations, and the polarisability is by Clausius and Mossotti's relation. A single permittivity is a mean over directions, and the single index and the reflectance follow from the mean electronic permittivity. The principal indices are listed lowest first, and the birefringence is their spread.", "Tensors have x along a and y in the plane of a and b, and a Born tensor is that of the atom at its site's listed position, with a row for each direction of the field. An element's sites are numbered in the structure's order.", "The listed frequencies are harmonic, at Γ and transverse, with each degenerate set given once. Stability away from Γ wasn't calculated.", "The static permittivity is for a cell that keeps its shape, so it leaves out any part from a piezoelectric strain.", "The remaining notes are on the crystal's structure and ground state.", "r²SCAN can choose the wrong magnetic order, or give one to a crystal that really has none."], "caution": "Some of these results are doubtful; see the notes after them.", "values": {"static_permittivity": 26.2, "electronic_permittivity": 4.98, "ionic_permittivity": 21.2, "refractive_index": 2.23, "principal_refractive_indices": [2.221, 2.227, 2.247], "birefringence": 0.026, "reflectance_below_the_gap": 0.145, "electronic_polarisability_Å3_per_formula_unit": 19.3, "static_permittivity_tensor": [[38.2, 0, 0], [0, 21.0, 0], [0, 0, 19.4]], "electronic_permittivity_tensor": [[5.05, 0, 0], [0, 4.96, 0], [0, 0, 4.93]], "born_charges_e": [{"site": "Y1", "mean": 3.89, "tensor": [[4.42, 0, 0], [0, 3.07, 0.11], [0, 0.05, 4.17]]}, {"site": "Y2", "mean": 4.18, "tensor": [[3.92, -0.74, -0.15], [-0.01, 4.93, 0.11], [-0.04, -0.04, 3.69]]}, {"site": "Ru", "mean": 6.54, "tensor": [[6.65, 0, 0], [0, 6.02, 0.35], [0, 2.0, 6.95]]}, {"site": "O1", "mean": -2.67, "tensor": [[-3.01, 0, 0.1], [0, -2.5, 0], [0.11, 0, -2.5]]}, {"site": "O2", "mean": -2.75, "tensor": [[-1.19, 0, 0.04], [0, -1.79, 0], [-0.02, 0, -5.27]]}, {"site": "O3", "mean": -2.81, "tensor": [[-3.13, 0, 0.12], [0, -2.88, 0], [0.08, 0, -2.42]]}, {"site": "O4", "mean": -2.62, "tensor": [[-2.77, 1.54, -0.15], [1.48, -3.01, 0.15], [-0.37, 0.31, -2.08]]}, {"site": "O5", "mean": -2.66, "tensor": [[-3.03, 1.3, 0.09], [1.2, -2.88, -0.08], [0.34, -0.3, -2.09]]}], "infrared_active_frequencies_cm-1": [77, 98, 106, 127, 143, 151, 152, 165, 171, 179, 194, 199, 214, 229, 234, 238, 241, 242, 250, 280, 296, 305, 319, 323, 323, 341, 346, 362, 375, 376, 386, 395, 406, 410, 435, 451, 476, 483, 486, 490, 508, 517, 577, 609, 611, 626, 639, 668, 778], "permittivity_that_each_adds": [4.11, 0.02, 0.04, 0.0, 0.0, 0.18, 3.62, 0.04, 0.01, 0.02, 0.96, 0.15, 1.23, 0.42, 0.0, 0.48, 0.3, 0.47, 0.05, 0.13, 2.37, 0.04, 0.01, 0.11, 1.83, 0.06, 0.69, 0.01, 0.0, 0.21, 0.01, 1.5, 0.04, 0.0, 0.53, 0.24, 0.03, 0.23, 0.03, 0.11, 0.02, 0.28, 0.17, 0.12, 0.11, 0.19, 0.03, 0.0, 0.0], "other_optical_frequencies_cm-1": [71, 121, 169, 179, 240, 295, 337, 350, 361, 394, 427, 542, 549, 719], "highest_polar_longitudinal_frequency_cm-1": 779}, "structure": {"cell": {"a": 7.414, "b": 10.412, "c": 7.361}, "sites": [["Y", "4a", 0.0211, 0, 0], ["Y", "8c", 0.2329, 0.2682, 0.7542], ["Ru", "4a", 0.5002, 0, 0], ["O", "4b", 0, 0.1301, 0.25], ["O", "4b", 0, 0.5664, 0.25], ["O", "4b", 0, 0.8622, 0.25], ["O", "8c", 0.1871, 0.3752, 0.0341], ["O", "8c", 0.2, 0.3773, 0.4739]], "relaxed_in": "r²SCAN", "starting_structure": "a calculated one from the Alexandria database"}, "ground_state": {"method": "r²SCAN", "program": "dft", "energy_above_hull_meV_per_atom": 0, "magnetic_order": "antiferromagnetic"}, "notes_on_the_results": {"notes": ["Of the 21.2 that the ions add to the mean permittivity, 4.11 comes from the vibration at 77 cm⁻¹ (kinetic energy 85% Y), 3.62 from that at 152 cm⁻¹ (77% Y and 20% O) and 2.37 from that at 296 cm⁻¹ (82% O and 16% Y). The polar vibrations' mean frequency, weighted by what each adds and taken over inverse squares, is 143 cm⁻¹.", "The lowest optical vibration's kinetic energy is 92% Y, and the highest one's 100% O.", "Where the gap without exact exchange is narrow or closed, as it is here, HSE06's electronic permittivity can be far off.", "For comparison, the crystal was relaxed again and calculated wholly in PBEsol, with a U of 3.5 eV on Ru. Its volume there is 1.7% smaller. That gives a mean electronic permittivity of 6.34 and a static one of 28.3, with the lowest vibration at 64 cm⁻¹. That relaxation, and any run in PBEsol with phonons or Berry phases, count in this record's times, but not in its values.", "The remaining notes are on the crystal's structure and ground state.", "Without a U, the gap in r²SCAN of a compound with moments on an open d shell can be several times too narrow.", "The ground state leaves out spin–orbit coupling, which is strong on Ru, and can change or remove the moments, and with them the order and any gap."]}, "run_times": {"this_property": ["r²SCAN finite-difference Γ-point phonons with their ground state (22 atoms, 72 k-points, spin-polarised): 25 min on 16 vCPUs (AMD EPYC).", "r²SCAN single point with Berry-phase polarisation, 37 runs (22 atoms, 180 k-points, spin-polarised): 2.4 to 3.7 min each on 16 vCPUs (AMD EPYC), summing to 1.9 h.", "HSE06 single point (22 atoms, 36 k-points, spin-polarised): 1.7 min on 16 vCPUs (AMD EPYC).", "HSE06 DFPT permittivity and Born charges with their ground state (22 atoms, 36 k-points, spin-polarised): 46 min on 32 vCPUs (AMD EPYC).", "PBEsol+U single point (22 atoms, 36 k-points, spin-polarised): 19 s on 4 vCPUs (AMD EPYC 9R45).", "PBEsol+U relaxation, 3 runs (22 atoms, spin-polarised): from 11 s (36 k-points, 4 steps) to 18 s (144 k-points, 2 steps) on 16 vCPUs (AMD EPYC), summing to 41 s.", "PBEsol+U single point with band energies, 2 runs (22 atoms, 144 k-points, spin-polarised): 25 s (bands at 74 k-points) and 35 s (bands at 32 k-points) on 16 vCPUs.", "PBEsol+U DFPT Γ-point phonons, permittivity and Born charges with their ground state (22 atoms, 72 k-points, 288-point k-mesh for the field's response in a reduced basis, spin-polarised): 39 min on 16 vCPUs (AMD EPYC).", "Together these used 73 vCPU-hours."]}}